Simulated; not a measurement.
{"formula": "Cr2Pt9Ga", "space_group": "P4/mmm", "property": "magnetocrystalline anisotropy and orbital moments", "method": {"name": "r²SCAN with spin–orbit coupling, in the projected form, by second variation, summed by tetrahedra", "program": "dft", "known_error": "On 20 ferromagnetic metals in our tests, given their measured structures and orders, it had the measured easy direction for 16 and the anisotropy constant within a factor of two for 10, but another order can reverse its sign. r²SCAN has no unique form for spins that can tilt. On 60 random magnets with small cells, in the DFT code but with smearing, older PAW data and coarser k-meshes, the spin–orbit part in its multicollinear form, which we trust less, differed from the projected form's by a median of 21%, and had the other sign for 6. In the projected form, second variation came within 10% of self-consistent runs for 56 of the 58 of those that had both."}, "notes": ["With so heavy an element, second variation can be a third off a self-consistent result.", "The anisotropy is for 0 K, and includes the dipolar energy. We haven't tested the orbital moments against measurements.", "An element's sites are numbered as they come in the structure.", "The remaining notes are on the crystal's structure and ground state.", "r²SCAN puts the magnetic metals Cr, Fe and Co too low in energy beside many of their compounds, so one that has been made can seem unstable, most of all where that element is among its competing phases.", "r²SCAN can give a metal moments that are too large, or that the real one lacks, and can choose the wrong order."], "structure": {"cell": {"a": 3.9, "c": 11.71}, "sites": [["Cr", "2g", 0, 0, 0.3354], ["Pt", "1c", 0.5, 0.5, 0], ["Pt", "2e", 0, 0.5, 0.5], ["Pt", "2h", 0.5, 0.5, 0.3328], ["Pt", "4i", 0, 0.5, 0.1675], ["Ga", "1a", 0, 0, 0]], "relaxed_in": "r²SCAN", "starting_structure": "a calculated one from the Alexandria database"}, "values": {"anisotropy_constant_MJ_per_m3": -0.99, "anisotropy_energy_meV_per_magnetic_atom": -0.55, "easy_plane_at_right_angles_to": "c", "direction_is_clear_of_the_k_point_error": true, "field_that_turns_it_out_of_the_plane_T": 6.4, "spin_magnetisation_T": 0.39, "orbital_moments_μB": {"spins along c": {"Cr": 0.134, "Pt1": 0.014, "Pt2": 0.054, "Pt3": 0.07, "Pt4": 0.031, "Ga": 0.003}, "spins along a": {"Cr": 0.146, "Pt1": 0.014, "Pt2": 0.072, "Pt3": 0.044, "Pt4": 0.034, "Ga": 0.004}}}, "ground_state": {"method": "r²SCAN", "program": "dft", "energy_above_hull_meV_per_atom": 6, "magnetic_order": "ferromagnetic"}, "notes_on_the_results": {"notes": ["Spin–orbit coupling is added to the collinear state by second variation. In r²SCAN the spin moments within atomic spheres are Cr 3.08, Pt1 −0.08, Pt2 −0.03, Pt4 −0.04 μB.", "The spins lie in the plane at right angles to c. Along c they cost 0.55 meV per magnetic atom more, so K = −0.99 MJ/m³, to within about 0.14 from the k-points and how they are summed.", "In meV per magnetic atom, the energy along a less that along c is made of −0.44 from spin–orbit coupling in second variation with smearing, −0.08 from removing the smearing and −0.02 from the dipolar fields between the atoms (without a sample's shape). Half the change in each element's spin–orbit energy is Cr +0.11, Pt +0.23, Ga +0.00. That splits what two elements cause together equally between them, and would add up to the first part if second order were exact. Here the shares add up to +0.34, which is far from it, so they are at best a rough guide to which element causes the anisotropy.", "Orbital moments are means over a site's atoms, projected on orthogonalised (Löwdin) atomic orbitals, in second variation, and positive where parallel to the atom's spin.", "As a magnet it has no easy axis, and so no magnetic hardness.", "The dipolar part is summed over the spin density of the run without spin–orbit coupling. It leaves out each atom's field on itself, taking an atom to be all the points that lie nearest to it.", "In its projected form, r²SCAN sees the spin density only along the direction that is being tested, so a tilt of the spins away from that direction has no exchange field.", "By the DFT code's own check, second variation's spin–orbit part may be off even in sign, through terms of higher order in the coupling or too coarse a k-mesh.", "The finest k-mesh has 5,400 points. The directions' energies are summed on it by tetrahedra, which have no smearing but converge more slowly with the k-mesh. The density, the spin and orbital moments and the elements' shares have a Gaussian smearing of 0.1 eV. The PAW data and the cutoff, of 627 eV, are the defaults of the DFT code."]}, "run_times": {"this_property": ["r²SCAN single point (12 atoms, 200 k-points, spin-polarised): 36 s on 4 vCPUs (Intel Xeon).", "NumPy and SciPy, dipolar sum over the spin density: 9 s on 4 vCPUs (Intel Xeon).", "r²SCAN single point with force-theorem magnetic anisotropy, continued from the converged state, 2 runs (12 atoms, 200 k-points, spin-polarised): 5.0 min (1,600-point k-mesh for the non-self-consistent bands) and 9.3 min (5,400-point k-mesh for the non-self-consistent bands) on 4 vCPUs (Intel Xeon).", "Together these used 60 vCPU-minutes."]}}